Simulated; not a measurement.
{"formula": "Ca2NiCuAs2", "space_group": "P-6m2", "property": "optical response and colour of a metal", "method": {"name": "r²SCAN", "program": "dft", "known_error": "In our tests on 21 metals, its reflectance near 633 nm missed the measured one by 4 percentage points in the median, but by 19 to 28 in copper, TiN and AuAl₂, and in an earlier test by 38 in VN."}, "notes": ["The spectrum is that of independent particles, without local fields or spin–orbit coupling. The free electrons' damping isn't calculated, but taken as 0.1 eV. The transitions between bands are smeared by 0.1 eV, and their lifetimes, which would smooth peaks and dips, are left out.", "A reflectance is a flat surface's at normal incidence, and the colour is that of its mirror reflection in daylight. They and ε are means over polarisations. The film is free-standing and has that mean ε, and the sunlight is AM1.5G. The sphere is far smaller than the wavelength, and a value for a range is a mean over photon energy. The dip is the lowest clear local minimum from 390 to 750 nm, and its place is only rough.", "The lowest plasmon is taken as the first energy at which ε₁ rises through zero with an ε₂ under 2, or under 5 if that zero is sharp. The strongest peak of energy loss can lie far higher. Over 8 eV ε₁ often grazes zero, so the plasmon can be many eV wide, and another zero could have counted. Its energy hasn't been tested against measurement."], "values": {"unscreened_plasma_energy_of_free_electrons_eV": 3.57, "least_unscreened_plasma_energy_over_polarisations_eV": 0.64, "polarisation_of_plasmon_and_onset": "across c", "lowest_plasmon_eV": 14.15, "interband_onset_eV": null, "reflectance_percent": {"450 nm": 33, "550 nm": 32, "633 nm": 32, "650 nm": 34}, "permittivity_at_633_nm": {"ε1": 4.9, "ε2": 7.9}, "dip_in_reflectance": {"wavelength_nm": 570, "reflectance_percent": 31}, "interband_ε2": {"0.5 eV": 12, "0.75 eV": 24, "1 eV": 3.6, "1.25 eV": 8.6, "1.5 eV": 7.5, "2 eV": 7.7, "3 eV": 8.9, "5 eV": 6.3}, "colour_CIELAB": {"L*": 64, "a*": 1, "b*": -3, "C*": 3}, "sunlight_absorbed_by_an_opaque_piece_percent": 58, "daylight_through_a_10_nm_film_percent": 46, "width_of_hyperbolic_range_eV": 0.33, "absorption_of_a_small_sphere_in_water_um2_per_um3": {"400 to 700 nm": 17, "700 to 1350 nm": 11}, "mean_interband_ε2_from_800_to_2500_nm": 12}, "structure": {"cell": {"a": 4.055, "c": 8.26}, "sites": [["Ca", "2g", 0, 0, 0.2456], ["Ni", "1c", "1/3", "2/3", 0], ["Cu", "1f", "2/3", "1/3", 0.5], ["As", "1d", "1/3", "2/3", 0.5], ["As", "1e", "2/3", "1/3", 0]], "relaxed_in": "r²SCAN", "starting_structure": "a calculated one from the Open Quantum Materials Database"}, "ground_state": {"method": "r²SCAN", "program": "dft", "energy_above_hull_meV_per_atom": 5, "magnetic_order": "none"}, "notes_on_the_results": {"notes": ["The free electrons' plasma energy is 3.57 eV (4.3 across c and 0.6 along c). The plasmon is given for light polarised across c, where the crystal conducts best. That polarisation's ε₁ first rises through zero at 1.60 eV, but with an ε₂ of 7.8 that is too damped to count as a plasmon. The lowest zero that is sharp, or has little loss, is the plasmon at 14.15 eV.", "Up to 8 eV, the mean ε₂ of the transitions between bands has local peaks of 27 at 0.7 eV, 10 at 2.9 eV, 9.0 at 3.9 eV and 7.3 at 6.4 eV. For light polarised across c, the ε₂ of the transitions between bands is already over 1 at 0.3 eV, the lowest energy that is looked at, so no onset is given. A clear window, in which it stays under 1 just above the plasmon, is looked for only where the plasmon lies under 5 eV.", "At 633 nm, depending on the polarisation, it reflects 30% across c and 38% along c, a contrast of 8 points.", "The absorption of a small sphere of it in water has no strong, clear peak between 0.5 and 5 eV, but rises to 55 μm² per μm³ by 5 eV. The sphere's plasmon needs ε₁ near −3.5 and a small ε₂.", "From 0.78 eV to 1.11 eV the crystal is hyperbolic: ε₁ is negative for one polarisation and positive for another, and in both larger in size than ε₂. The loss matters least at 0.96 eV, where ε is −21 + 6.2i across c and 17 + 3.1i along c. Its lower end is set by the negative ε₁, and just beyond it ε is −35 + 36i across c. Its upper end is set by the negative ε₁, and just beyond it ε is −6.6 + 7.2i across c. The next widest such range is from 0.30 to 0.52 eV."]}, "run_times": {"this_property": ["r²SCAN single point with independent-particle optics (6 atoms, 726 k-points, 50 empty bands, k·p interpolation between the k-points): 10 min on 4 vCPUs (AMD EPYC)."]}}